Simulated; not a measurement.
{"formula": "Pm2O3", "space_group": "C2/m", "property": "effective masses", "method": {"name": "r²SCAN without spin–orbit coupling or phonons, as the bare bands' conductivity masses, averaged over each edge's carriers at 300 K", "program": "Our DFT code and BoltzTraP2 26.3.1"}, "notes": ["A carrier's mass is the harmonic mean over directions.", "The distance to the next band is the least at one k-point, among the states within 0.1 eV of the edge.", "Real 4f levels, which are left out, can lie within the gap, and then take the place of a band edge.", "Coordinates of k are in the reciprocal axes of the conventional cell.", "The remaining notes are on the crystal's structure and ground state.", "Pm is calculated as trivalent, with its 4f electrons held in the core, so their moment and levels are left out. Its PAW file is pslibrary's, regenerated with an added f projector that was set by agreement with VASP.", "The gap in r²SCAN is usually too narrow, but the 4f levels that are left out, above all Pr's and Tb's, can really lie inside a wide gap, and make the real one narrower still."], "caution": "Some of these results are doubtful; see the notes after them.", "structure": {"cell": {"a": 14.33, "b": 3.651, "c": 8.932, "beta": 99.88}, "sites": [["Pm", "4i", 0.1348, 0, 0.4883], ["Pm", "4i", 0.1903, 0, 0.1378], ["Pm", "4i", 0.4662, 0, 0.1883], ["O", "2a", 0, 0, 0], ["O", "4i", 0.0266, 0, 0.6557], ["O", "4i", 0.297, 0, 0.3737], ["O", "4i", 0.3247, 0, 0.0273], ["O", "4i", 0.371, 0, 0.7148]], "relaxed_in": "r²SCAN", "starting_structure": "a calculated one from the Open Quantum Materials Database"}, "values": {"electron_mass_mₑ": 1.3, "electron_masses_by_direction_mₑ": {"at 15° from [10−1]": 0.75, "at 12° from [101]": 1.5, "along b": 2.8}, "electron_density_of_states_mass_mₑ": 1.3, "effective_density_of_conduction_states_at_300_K_per_cm3": 3.9e+19, "conduction_bottom_at": "zone-boundary point k = (1, 0, 0)", "distance_to_the_next_conduction_band_eV": 0.68, "hole_mass_mₑ": 5.0, "hole_masses_by_direction_mₑ": {"along b": 3.2, "at 17° from the normal to the bc plane": 4.5, "at 17° from c": 14}, "hole_density_of_states_mass_mₑ": 12, "effective_density_of_valence_states_at_300_K_per_cm3": 9.9e+20, "valence_top_at": "near k = (0, 0.52, 0)", "distance_to_the_next_valence_band_eV": 0.0}, "ground_state": {"method": "r²SCAN", "program": "our DFT code", "energy_above_hull_meV_per_atom": 11, "magnetic_order_without_4f_moments": "none"}, "notes_on_the_results": {"notes": ["HSE06 puts the valence top at Γ, so the holes' masses may differ from these.", "The remaining notes are on the crystal's structure and ground state.", "The crystal lies 11 meV per atom above another structure of this formula, one from the Materials Project in space group Ia-3."], "on_the_method": {"known_error": "We have no test on bands as narrow as its holes', whose masses depend strongly on the functional, and whose real carriers often hop as small polarons."}}, "run_times": {"this_property": ["Our DFT code, r²SCAN single point with band energies, 5 runs (15 atoms, 60 k-points): from 7 s (bands at 268 k-points) to 17 s (bands at 320 k-points) on 16 vCPUs (AMD EPYC), summing to 58 s.", "Our DFT code, r²SCAN single point with band energies, 2 runs (15 atoms, 60 k-points): 10 s (bands at 10 k-points) and 13 s (bands at 1 k-point) on 4 vCPUs.", "BoltzTraP2, band interpolation and Boltzmann transport (15 atoms, 7 bands, 608 irreducible k-points): 38 s on 4 vCPUs (AMD EPYC).", "Together these used 20 vCPU-minutes."]}}